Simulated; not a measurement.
{"formula": "K3Pr2HoTe6", "space_group": "C2/m", "property": "refractive index and optical absorption", "method": {"name": "r²SCAN+rVV10 by independent particles, moved to HSE06's gap, without excitons, local fields, phonons or spin–orbit coupling", "program": "our DFT code", "known_error": "We have no test with 4f electrons held in the core, and in our tests on 54 other crystals with direct gaps over 1.2 eV, it missed the refractive index measured below the gap by 3% on average."}, "notes": ["If p, d or f levels of Te form a band edge, spin–orbit coupling mixes them, which can brighten a weak or forbidden transition, though not one that parity forbids, and can shrink the spread between polarisations. The 4f electrons of Pr and Ho are held in the core, so every transition from or to them is missing, and the real crystal can absorb light below these onsets.", "The onsets share the error of HSE06's gap. In our tests on six semiconductors with 4f electrons in the core, HSE06's gap was narrower than the measured one, mostly an edge of absorption, by 0.35 eV on average and by up to 0.6.", "Coordinates of k are in the reciprocal axes of the conventional cell.", "The remaining notes are on the crystal's structure and ground state.", "Pr and Ho are calculated as trivalent, with their 4f electrons held in the core, so those moments and levels are left out. Their PAW files are pslibrary's, regenerated with an added f projector that was set by agreement with VASP.", "The gap in r²SCAN+rVV10 is typically 20 to 30% too narrow, by our tests.", "With spin–orbit coupling a gap in r²SCAN+rVV10 is usually too narrow, so it needn't be nearer the real one than the gap without.", "The ground state's values with spin–orbit coupling are our DFT code's without it, plus the changes that VASP finds in r²SCAN, since our DFT code can't add it with our PAW files that hold 4f electrons in the core."], "caution": "Some of these results are doubtful; see the notes after them.", "values": {"refractive_index_at_long_wavelengths": 2.51, "electronic_permittivity": 6.28, "refractive_index_at_589_nm": 2.84, "refractive_index_at_589_nm_by_polarisation": {"perpendicular to the ab plane": 2.6, "along b": 2.95, "along a": 2.95}, "birefringence_at_long_wavelengths": 0.185, "birefringence_at_589_nm": 0.347, "abbe_number": null, "onset_of_direct_absorption_at_1_per_μm_eV": 2.69, "onset_above_band_gap_eV": 0.8, "onset_of_direct_absorption_at_10_per_μm_eV": 2.8, "direct_absorption_at_589_nm_per_μm": 0, "efficiency_of_an_ideal_solar_cell_0.5_μm_thick_by_direct_absorption_percent": 6.1}, "structure": {"cell": {"a": 7.892, "b": 13.671, "c": 8.526, "beta": 108}, "sites": [["K", "2a", 0, 0, 0], ["K", "4g", 0, 0.3299, 0], ["Pr", "4h", 0, 0.1662, 0.5], ["Ho", "2d", 0, 0.5, 0.5], ["Te", "4i", 0.2499, 0, 0.7175], ["Te", "8j", 0.2335, 0.3385, 0.7163]], "relaxed_in": "r²SCAN+rVV10", "starting_structure": "a calculated one from the Alexandria database"}, "ground_state": {"method": "r²SCAN+rVV10", "program": "our DFT code", "energy_above_hull_meV_per_atom": 4, "magnetic_order_without_4f_moments": "none"}, "notes_on_the_results": {"notes": ["Every transition is moved up by 0.40 eV, which makes the least direct gap 2.47 eV, as in HSE06. The band gap in HSE06 is 1.88 eV, and without phonons nothing is absorbed between the two.", "The transition across r²SCAN+rVV10's least direct gap, at a point near k = (0, 0.84, 0), is forbidden or nearly so: its Kane energy 2|p|²/m is under 0.01 eV. The first transition at that point whose mean Kane energy is 1 eV or more lies 0.40 eV higher.", "Some polarisation reaches 1 per μm at 2.68 eV, and at 2.78 eV all of them do, a spread of 0.10 eV. The first polarisation lies at 6° from a and the last perpendicular to the ab plane, 82° apart.", "Up to 9 eV, the mean ε₂, smoothed by 0.1 eV, has peaks of 12 at 3.1 eV and 9.4 at 5.2 eV.", "The mean index rises by 0.4755 from 656 to 486 nm, for an Abbe number of 3.9, which doesn't count, since the crystal absorbs at or near those wavelengths.", "Sunlight (AM1.5G) offers 17.4 mA/cm² above the band gap of 1.88 eV, of which a film 500 nm thick on a mirror, with no reflection at its front, absorbs 4.3 by direct transitions. With only the radiative loss of a perfect absorber with that gap, a film's efficiency would be 6.1%. With so indirect a gap a real film also absorbs with a phonon's help, as silicon does, and could be far more efficient.", "Spin–orbit coupling, which is left out, narrows the least direct gap by an estimated 0.12 eV, and may move the onsets by as much.", "The remaining notes are on the crystal's structure and ground state.", "The ground state's band edges weren't searched for again with spin–orbit coupling, so its gap with that may be too wide."]}, "run_times": {"this_property": ["Our DFT code, HSE06 single point with band energies (12 atoms, 3×3×3 k-mesh, bands at 8 k-points): 4.9 min on 16 vCPUs (Intel Xeon).", "Our DFT code, r²SCAN+rVV10 single point with independent-particle optics (12 atoms, 36 k-points, 168 bands, k·p interpolation between the k-points): 3.4 min on 4 vCPUs (Intel Xeon).", "Our DFT code, r²SCAN+rVV10 single point with independent-particle optics (12 atoms, 36 k-points, 1 k-point for the optics, 41 empty bands): 82 s on 4 vCPUs (Intel Xeon).", "Together these used 97 vCPU-minutes."]}}